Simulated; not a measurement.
{"property": "adsorption energy", "adsorbate": "TiBr4", "adsorbate_name": "titanium tetrabromide", "adsorbate_formula": "Br4Ti", "surface": "bare anatase TiO₂(101)", "series": ["Adsorption of compounds of Ti on bare anatase TiO₂(101), changing the ligands", "Adsorption of TiBr4 on bare oxides, changing the oxide"], "definition": "The energy of the slab with one adsorbate, less those of the relaxed clean slab and the free adsorbate, so that a negative one means binding. It has no zero-point, thermal or spin–orbit term.", "method": "Plane-wave PAW DFT, with a dipole correction and Gaussian smearing of 0.01 eV, extrapolated to none. r²SCAN+rVV10 relaxed the slabs at a cutoff of 570 eV with the Γ point. rev-vdW-DF2, RPBE-D3, HSE06-D3 and ωB97M-V are self-consistent single points on those structures, at 510 eV (570 for ωB97M-V). D3 is the dftd3 library's, with zero damping for RPBE and Becke–Johnson damping for HSE06. The free adsorbate is in a box, at Γ. The DFT code's cutoffs are the middle of a smooth edge, and its single points have its search for lower electronic states. The slab's runs have no spin, and that with the adsorbate was tested for a magnetic state.", "slab": "The slab was cut from the bulk crystal, with 4 corrugated layers, of which the lowest is held. Its back is bare and relaxed. Its cell has 96 O and 48 Ti, and one adsorbate on one side, which is 0.86 per nm².", "search": "The learned potential PET-MAD with D3 and another learned potential proposed poses from 208 starts and 48 further moves. DFT took a few steps in 6 trials, and went on to relax 3. The search was for the whole molecule, and didn't look for its reactions, whose products may lie much lower. Starts were put in contact, so a barrier may lie between the gas and a structure here.", "known_errors": "Against 25 measured energies of small molecules on bare MgO, TiO₂ and ZnO, r²SCAN+rVV10 passed our check. It missed them by 0.12 eV on average (20% of their mean), always binding too strongly, and changes between like cases by 0.08 eV (23%). The other methods' errors in the energies were 9% in rev-vdW-DF2, 17% in RPBE-D3, 24% in HSE06-D3 and 19% in ωB97M-V. None of those adsorbates had Br or Ti, so this case counts as unchecked. In 76 adsorptions of molecules on silicon and, less often, its oxide and nitride, mostly weak ones, the mean differences from our values corrected to CCSD(T) were 8% (0.05 eV) for r²SCAN+rVV10, 10% for rev-vdW-DF2, 12% for ωB97M-V, 15% for RPBE-D3 and 17% for HSE06-D3. In 70 random cases, two searches that were at least as thorough as this one differed by over 0.05 eV in five (by up to 1.2 eV, or about 50%), and in a sixth only one of them found a minimum with the molecule whole. So a lower structure is missed in a few per cent or more. In 25 cases, 1.3 to 2 times the area moved the energy by 0.02 eV on average (1%), and 0.19 at most. In 27 cases on nine crystalline faces, a slab half as thick again moved it by 0.01 eV on average (1%) and 0.08 at most, but on rutile TiO₂(110) the thickness moved it by up to 0.3 eV (12%).", "adsorption_energy_eV": {"r²SCAN+rVV10": -1.76, "rev-vdW-DF2": -1.28, "RPBE-D3": -0.92, "HSE06-D3": -2.23, "ωB97M-V": -1.77}, "agreement": "The 5 functionals agree on the sign. They span 1.31 eV, or 74% of r²SCAN+rVV10's value.", "log10_of_the_desorption_rate_per_s": {"about": "Only an estimate, which takes the binding energy for the barrier. Its prefactor of 1e16 per second is assumed, and could be off by two or three powers of ten. Each 0.1 eV of error in the energy is about another, and r²SCAN+rVV10 mostly binds too strongly, so the true rate is probably higher, and may lie outside the range. A reaction may come first.", "150 °C": {"r²SCAN+rVV10": -5, "range_over_the_functionals": [-11, 5]}, "300 °C": {"r²SCAN+rVV10": 1, "range_over_the_functionals": [-4, 8]}}, "in_r²SCAN+rVV10": {"geometry": {"about": "A bond here is a distance within 0.4 Å of the sum of two covalent radii, or 0.3 Å with H.", "binding": "Its Ti is bonded to 2 O of the surface; 3 of its Br are each bonded to 1 Ti of the surface.", "bonds_to_the_surface": {"adsorbate Ti (which had bonds to 4 Br) to surface O (which had bonds to 2 Ti)": {"ang": [1.92, 1.92], "bond_index_ICOBI": [0.74, 0.74]}, "adsorbate Br (which had bonds to 1 Ti) to surface Ti (which had bonds to 5 O)": {"ang": [2.56, 2.56, 2.63], "bond_index_ICOBI": [0.56, 0.56, 0.42]}}, "height_of_its_lowest_Ti_over_the_outermost_O_ang": 1.28, "its_most_changed_bonds_free_and_adsorbed_ang": {"Br–Ti": [[2.321, 2.699], [2.321, 2.697], [2.32, 2.613], [2.32, 2.409]]}, "largest_move_in_the_slab_but_for_H_ang": {"O": 0.5}, "shortest_distance_to_its_periodic_images_ang": 5.91}, "parts_of_the_energy_eV": {"straining_the_slab": 2.56, "straining_the_adsorbate": 3.78, "between_its_periodic_images_without_the_slab": 0.0, "joining_the_two_in_those_shapes": -8.1}, "rVV10's_term_within_the_whole_eV": -0.69, "bader_charges_e": {"net_on_the_adsorbate's_atoms": 0.07, "at_its_closest_bonds_before_and_after": {"adsorbate Ti (which had bonds to 4 Br)": [1.87, 2.09], "surface O (which had bonds to 2 Ti)": [-1.04, -1.18], "adsorbate Br (which had bonds to 1 Ti)": [-0.47, -0.51], "surface Ti (which had bonds to 5 O)": [2.29, 2.29]}}, "dipole_of_the_free_adsorbate_debye": 0.0, "shift_of_the_vacuum_level_on_adsorption_eV": 0.72, "vibrations": {"about": "Harmonic and unscaled. The slab is fixed but for atoms bonded to the adsorbate (unless 6.5 or more times as heavy as their partner), so some modes are partly the slab's. The zero-point change is with all of it fixed. The adsorbed list has only modes with over 12% of their kinetic energy on the adsorbate, so it may lack the Ti–O and Br–Ti stretching against the surface, in which mostly the slab's lighter atom moves. Modes against the surface are rough, and those under 100 cm⁻¹ aren't listed.", "free_per_cm": [396, 395, 395, 232], "adsorbed_per_cm": [401, 400, 381, 324, 311, 299, 204, 197, 173, 159, 154, 135, 114, 112, 108], "change_of_zero_point_energy_on_adsorption_eV": 0.03}, "other_relaxed_structures": [{"binding": "Its Ti is bonded to 1 O of the surface; 3 of its Br are each bonded to 1 Ti of the surface.", "closest_bonds": ["adsorbate Ti (which had bonds to 4 Br) to surface O (which had bonds to 2 Ti), 1.88 Å", "adsorbate Br (which had bonds to 1 Ti) to surface Ti (which had bonds to 5 O), 2.67 Å"], "energy_from_the_same_zero_eV": -1.74}, {"binding": "Its Ti is bonded to 1 O of the surface; 2 of its Br are each bonded to 1 Ti of the surface.", "closest_bonds": ["adsorbate Ti (which had bonds to 4 Br) to surface O (which had bonds to 2 Ti), 1.84 Å", "adsorbate Br (which had bonds to 1 Ti) to surface Ti (which had bonds to 5 O), 2.63 Å"], "energy_from_the_same_zero_eV": -1.65}], "structure": {"about": "In Å, from the slab's nearest atom, with z along the outward normal.", "cell_ang": [[11.325, 0.0, 0.0], [0.0, 10.247, 0.0], [0.0, 0.0, 34.0]], "adsorbate": ["Ti -1.42 -0.29 1.25", "Br -3.16 -2.31 1.69", "Br -1.42 2.29 1.61", "Br -1.42 -0.17 3.66", "Br 0.32 -2.31 1.69"], "nearest_atoms_of_the_slab": ["O 0.00 0.00 0.00", "O -2.84 0.00 0.00", "Ti 0.49 -1.82 -0.82", "Ti -3.33 -1.82 -0.82", "Ti -1.42 3.43 -0.77", "O -1.42 -2.18 -0.90", "O -3.33 2.95 -0.78", "O 0.49 2.95 -0.78", "O -5.22 -2.24 -0.72", "O 2.38 -2.24 -0.72", "O -1.42 5.10 -0.04", "O -1.42 1.58 -1.64", "O 0.48 -3.64 -1.49", "O -3.32 -3.64 -1.49", "Ti 0.43 1.12 -1.54", "Ti -3.27 1.12 -1.54"]}}, "orbital_levels_from_the_vacuum_eV": {"about": "A thin slab's edges differ from a thick crystal's, and may be those of either face. An empty level within 1.2 eV of the vacuum is left out.", "r²SCAN+rVV10": {"clean_slab_over_the_whole_zone": {"highest_filled": -7.73, "lowest_empty": -4.96}, "free_adsorbate": {"highest_filled": -7.85, "lowest_empty": -4.44}, "clean_slab_on_the_mesh": {"highest_filled": -7.85, "lowest_empty": -4.96}, "with_the_adsorbate_on_the_mesh": {"highest_filled": -7.29, "lowest_empty": -5.69, "shares_of_those_on_the_adsorbate": [0.91, 0.0]}}, "HSE06": {"clean_slab_over_the_whole_zone": {"highest_filled": -8.46, "lowest_empty": -4.55}, "free_adsorbate": {"highest_filled": -8.35, "lowest_empty": -4.05}, "clean_slab_on_the_mesh": {"highest_filled": -8.58, "lowest_empty": -4.55}, "with_the_adsorbate_on_the_mesh": {"highest_filled": -7.76, "lowest_empty": -5.31, "shares_of_those_on_the_adsorbate": [0.91, 0.0]}}}, "runs_below": "They are those on the slab with its adsorbate, and any that ran out of memory. The references' had like inputs, and are left out with their warnings. The first steps were stopped after six on purpose, which the DFT code can call a failure.", "run_times": ["relaxations with a learned potential, and not DFT (149 atoms): 29 s on one shared H100.", "search for poses with the learned potential PET-MAD-S 1.6.0 and D3 (149 atoms): 1,705 s on 16 vCPUs (AMD EPYC).", "r²SCAN+rVV10 first steps from several poses in the DFT code, 2 runs (149 atoms): 306 to 383 s each on 8 vCPUs (AMD EPYC, Intel Xeon).", "r²SCAN+rVV10 relaxation (149 atoms): 86 s on 8 vCPUs (Intel Xeon).", "r²SCAN+rVV10 forces at displaced structures, for vibrations, in the DFT code (149 atoms): 2,623 s on 8 vCPUs (Intel Xeon).", "r²SCAN+rVV10 single point, 3 runs (149 atoms): 293 to 728 s each on 8 vCPUs (AMD EPYC, Intel Xeon).", "rev-vdW-DF2 and RPBE single points (149 atoms): 44 s on 8 vCPUs (AMD EPYC).", "HSE06 single point (149 atoms): 666 s on 8 vCPUs (AMD EPYC).", "ωB97M-V single point (149 atoms): 6,538 s on 8 vCPUs (Intel Xeon)."]}